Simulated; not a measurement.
{"formula": "Cs2AgAsBr6", "space_group": "Fm-3m", "property": "refractive index and optical absorption", "method": {"name": "r²SCAN+rVV10 by independent particles, moved to HSE06's gap, without excitons, local fields, phonons or spin–orbit coupling", "program": "dft", "known_error": "In our tests on 54 crystals with direct gaps over 1.2 eV, it missed the refractive index measured below the gap by 3% on average, while Abbe numbers were about a quarter too high, and absorption near the edge was often only half the measured."}, "notes": ["The onsets share the error of HSE06's gap. In our tests on 80 compounds of Cu or Ag, HSE06 missed the measured gap by 0.35 eV on average, and was usually too narrow.", "Coordinates of k are in the reciprocal axes of the conventional cell.", "The remaining notes are on the crystal's structure and ground state.", "r²SCAN+rVV10 puts Cu's and Ag's filled d levels too high, so such a compound's gap is typically 1 to 2 eV too narrow, and can close."], "caution": "Some of these results are doubtful; see the notes after them.", "structure": {"cell": {"a": 10.862}, "sites": [["Cs", "8c", 0.25, 0.25, 0.25], ["Ag", "4a", 0, 0, 0], ["As", "4b", 0.5, 0.5, 0.5], ["Br", "24e", 0.2558, 0, 0]], "relaxed_in": "r²SCAN+rVV10", "starting_structure": "a calculated one from the Materials Project"}, "values": {"refractive_index_at_long_wavelengths": 2.4, "electronic_permittivity": 5.77, "refractive_index_at_589_nm": 2.8, "abbe_number": null, "onset_of_direct_absorption_at_1_per_μm_eV": 2.63, "onset_above_band_gap_eV": 1.24, "onset_of_direct_absorption_at_10_per_μm_eV": 2.63, "direct_absorption_at_589_nm_per_μm": 0, "efficiency_of_an_ideal_solar_cell_0.5_μm_thick_by_direct_absorption_percent": 4.5}, "ground_state": {"method": "r²SCAN+rVV10", "program": "dft", "energy_above_hull_meV_per_atom": 1, "magnetic_order": "none"}, "notes_on_the_results": {"notes": ["Every transition is moved up by 0.51 eV, which makes the least direct gap 2.63 eV, as in HSE06. The band gap in HSE06 is 1.39 eV, and without phonons nothing is absorbed between the two.", "The transition across r²SCAN+rVV10's least direct gap, at a point near k = (0.71, 0.38, 0.38), is allowed: its Kane energy 2|p|²/m is 2.22 eV, as a mean over polarisations.", "Up to 10 eV, the mean ε₂, smoothed by 0.1 eV, has peaks of 7.6 at 2.8 eV, 10 at 3.5 eV, 1.6 at 7.1 eV and 5.0 at 8.3 eV.", "The index rises by 0.8568 from 656 to 486 nm, for an Abbe number of 2.1, which doesn't count, since the crystal absorbs at or near those wavelengths.", "Sunlight (AM1.5G) offers 33.2 mA/cm² above the band gap of 1.39 eV, of which a film 500 nm thick on a mirror, with no reflection at its front, absorbs 4.7 by direct transitions. With only the radiative loss of a perfect absorber with that gap, a film's efficiency would be 4.5%. With so indirect a gap a real film also absorbs with a phonon's help, as silicon does, and could be far more efficient."]}, "run_times": {"this_property": ["HSE06 single point with band energies (10 atoms, 4×4×4 k-mesh, bands at 1 k-point): 17 s on 16 vCPUs (AMD EPYC).", "r²SCAN+rVV10 single point with independent-particle optics (10 atoms, 4×4×4 k-mesh, 103 bands, k·p interpolation between the k-points): 24 s on 4 vCPUs (Intel Xeon).", "r²SCAN+rVV10 single point with independent-particle optics (10 atoms, 4×4×4 k-mesh, 1 k-point for the optics, 20 empty bands): 26 s on 4 vCPUs (Intel Xeon).", "Together these used 7.9 vCPU-minutes."]}}